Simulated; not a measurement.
{"formula": "CaIr3B2", "space_group": "P6/mmm", "property": "orbital make-up of the electronic states", "method": {"name": "r²SCAN, with Löwdin's projections of the states", "program": "our DFT code", "known_error": "In our tests on 61 crystals, our DFT code and VASP agreed within 0.05 eV on a centre and 1 point on a share nine times in ten, but another choice of orbitals often changes a share by 10 to 60% of itself, and typically moves a centre by 0.1 eV, or by 0.3 for an early metal's d and 0.7 for a metal's p."}, "notes": ["Our DFT code projects the states on free atoms' orbitals, made orthogonal by Löwdin's method, and our own script averages over energy, so counts and shares are approximate.", "A shell's centre is the mean energy of the middle 80% of its filled states, over all its element's atoms, and its marks are the means around their 10% and 90% points. Its count includes its share of the bonds, so a formally empty shell has one too.", "Energies are from the Fermi level, and states are counted down to −12 eV, or −17 for B 2p. A shell may have gaps between its marks, so its centre is a mean and needn't be a level. Weight in a distant band can pull a mark far out, and the centre too.", "Densities of states are of both spins, and are converged to about 5%, except beside narrow peaks and in dips. Those at the Fermi level are averaged over about 0.1 eV, so beside a steep edge they take in its tail.", "The rest of the states lies in shells that aren't named, such as most elements' outer s, or in no orbital, as between the atoms. Most metals' empty p shells aren't projected on, so their neighbours' counts and shares take in part of that weight.", "The empty d shell of Ca is projected on for the shares, and not for the counts.", "The d shell of Ca is wide enough to take in part of the neighbours' states, so its weight at the Fermi level can be too high.", "These states are calculated without spin–orbit coupling, which would split Ir 5d."], "structure": {"cell": {"a": 5.607, "c": 2.922}, "sites": [["Ca", "1a", 0, 0, 0], ["Ir", "3g", 0.5, 0, 0.5], ["B", "2c", "1/3", "2/3", 0]], "relaxed_in": "r²SCAN", "starting_structure": "a calculated one, made by putting other elements into a structure from the Materials Project or the Crystallography Open Database and relaxing it with the learned potential PET-OMat"}, "values": {"filled_shells": {"Ir 5d": {"electrons_per_atom": 8.0, "centre_eV": -3.59, "lower_mark_eV": -7.0, "upper_mark_eV": -1.3}, "B 2p": {"electrons_per_atom": 2.6, "centre_eV": -5.15, "lower_mark_eV": -8.0, "upper_mark_eV": -1.7}}, "states_at_the_fermi_level_per_eV_per_atom": 0.16, "mean_states_per_eV_per_atom_in_ranges_from_the_fermi_level": {"−1.5 to 0 eV": 0.41, "−0.3 to 0 eV": 0.18, "0 to 0.3 eV": 0.15, "0 to 1.5 eV": 0.26}, "shares_at_the_fermi_level_percent": {"Ir 5d": 51, "B 2p": 19, "Ca 3d": 13, "the rest": 18}, "states_at_the_fermi_level_per_eV_per_atom_of_its_element": {"Ca 3d": 0.12, "Ir 5d": 0.16, "B 2p": 0.089}}, "ground_state": {"method": "r²SCAN", "program": "our DFT code", "energy_above_hull_meV_per_atom": 10, "magnetic_order": "none"}, "notes_on_the_results": {"notes": ["Within 1.5 eV of the Fermi level the density of states, per eV and atom and averaged over about 0.1 eV, is highest (1.04) at the lower end of that range. Within 1.5 eV of the Fermi level it is lowest (0.15) at +0.25 eV."]}, "run_times": {"this_property": ["Our DFT code, r²SCAN single point with density of states, 2 runs (6 atoms, 768 k-points, 4,312-point k-mesh for the density of states): 16 s each on 4 vCPUs (AMD EPYC).", "Of these, the runs added for the analysis of the shells (methods run: r²SCAN) used 64 vCPU-seconds.", "Of these, the runs added for the analysis of the Fermi level (methods run: r²SCAN) used 64 vCPU-seconds.", "A calculation may also rest on runs that weren't added for it."]}}